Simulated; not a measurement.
{"material": "amorphous Zn₇₅Hf₂₅ oxide", "nominal_atomic_percent": {"Hf": 11.11, "O": 55.56, "Zn": 33.33}, "how_its_cells_were_made": "The learned potential PET-MAD-S 1.6 cooled 6 melts of about 99 atoms (starting temperature 3400 to 4300 K) at 75 to 95 K/ps, with its pressure corrected to DFT's, to 45% of their starting temperature, and then to 300 K in a few ps. VASP, in r²SCAN+rVV10 without spin, then relaxed each glass's atoms and volume at 0 K. Springs kept the hot anions from pairing. So fast a quench leaves more disorder than a real glass has, and the composition may really crystallise or unmix.", "cells": 6, "density": {"method": "The volume that VASP's r²SCAN+rVV10 gave after the learned potential's quench.", "known_error": "It was 4% from the measured density (root mean square) in 45 oxide glasses and dense films.", "g_per_cm3": 6.88}, "thermal_conductivity": {"method": "Calculated by the harmonic theory of Allen and Feldman, in r²SCAN+rVV10 without spin, by our plane-wave PAW DFT code. That relaxed each cell's atoms again at its volume, to 0.003 eV/Å, and found its force constants by perturbation theory, at 500 eV and Γ. They were interpolated to 4×4×4 wavevectors, with the long-ranged forces of the Born charges. A mode's diffusivity sums its couplings to the others by the heat flux, and we gave that sum's delta function a Gaussian's standard deviation of 0.92 to 0.96 meV, which is four spacings of the lower half of the modes. The modes have Bose–Einstein statistics, and the structure is frozen at every temperature. Anharmonicity, the long free paths of sound waves, any electrons' heat and a film's interfaces are left out.", "known_error": "It usually reads low, and it failed its check on films. For about 55 bulk oxide glasses at room temperature, it gave a median 0.8 of the measured value, and 0.65 to 1.1 for eight in ten. About a quarter of those were measured as diffusivities, which we multiplied by our own heat capacities. For 19 oxide and nitride films the median was 0.8 too, but that range was 0.5 to 1.6, and it predicted the changes between one laboratory's films no better than assuming none. In–Zn and In–Ga–Zn oxides read 0.45 to 0.75, and no oxide of Hf or Zr could be checked. Other temperatures are nearly unchecked, and the cold values can be much lower still, as Si₃N₄'s was at 100 K.", "numerical_tests": "In tests on three to fourteen oxide cells each, other k-points, a higher cutoff or HSE06 moved the value at 300 K by under 2%. Twice the atoms moved Al₂O₃'s by 2%, and SiO₂'s by −1 ± 8%. VASP's force constants, with our own sum, agreed within 3% in two cells.", "cautions": ["Some of these results are doubtful; see the notes after them."], "at_300_k_w_per_m_k": 0.781, "its_standard_error_over_the_cells": 0.01, "by_cell_at_300_k_w_per_m_k": {"1": 0.734, "2": 0.759, "3": 0.82, "4": 0.788, "5": 0.807, "6": 0.775}, "thermal_diffusivity_at_300_k_mm2_per_s": 0.288, "by_temperature_w_per_m_k": {"100 K": 0.439, "150 K": 0.574, "200 K": 0.669, "250 K": 0.735, "300 K": 0.781, "400 K": 0.836, "500 K": 0.866, "600 K": 0.883}, "notes_on_the_results": {"cautions": ["In cells 3 and 6, the Bragg reflections are near or over our limit for a glass, so there may be some crystalline order."]}}, "minimum_thermal_conductivity": {"method": "Cahill and Pohl's formula, for comparison, with the speeds of sound from Voigt's averages of VASP's r²SCAN+rVV10 elastic constants. For those a learned potential proposed how the ions follow a strain.", "known_error": "For about 75 oxides and nitrides, the value at 300 K was a median 1.0 times the measured one, and 0.7 to 1.6 for eight in ten. Such cells' Young's moduli average about a fifth under the measured ones, so the speeds are probably a tenth low.", "longitudinal_and_transverse_speeds_km_per_s": [4.83, 2.39], "at_300_k_w_per_m_k": 0.91, "at_high_temperature_w_per_m_k": 1.0}, "thermodynamics": {"method": "Our harmonic sums over the same r²SCAN+rVV10 modes of our DFT code, at constant volume.", "known_error": "They weren't checked against measurements. They leave out anharmonicity, expansion, the glass transition and the configurational entropy.", "heat_capacity_j_per_g_k": {"100 K": 0.186, "150 K": 0.263, "200 K": 0.321, "250 K": 0.363, "300 K": 0.393, "400 K": 0.43, "500 K": 0.451, "600 K": 0.463}, "vibrational_entropy_at_300_k_j_per_k_and_mole_of_atoms": 23.1, "zero_point_energy_mev_per_atom": 59.8}, "vibrations": {"method": "Our sums over the same harmonic r²SCAN+rVV10 modes and Allen–Feldman diffusivities of our DFT code, with the cells pooled. A participation ratio is 1 where all atoms share a mode's energy equally.", "known_error": "They weren't checked against measurements. In four cells of various glasses, VASP's wavenumbers agreed within about 5 cm⁻¹ (root mean square). So small a cell describes the lowest band poorly, and overstates a localised mode's participation ratio.", "columns": ["per cent of the modes", "their mean diffusivity in mm²/s", "per cent of the conductivity at 300 K", "their mean participation ratio at Γ", "per cent of the infrared intensity at Γ, by the Born charges of every cell"], "by_wavenumber_per_cm": {"0 to 50": [2.1, 0.733, 6.7, 0.18, 0.2], "50 to 100": [11.3, 0.376, 18.2, 0.29, 1.3], "100 to 150": [13.5, 0.331, 18.9, 0.33, 1.9], "150 to 200": [9.4, 0.329, 12.7, 0.37, 3.1], "200 to 250": [8.7, 0.267, 9.3, 0.38, 5.9], "250 to 300": [7.0, 0.196, 5.2, 0.34, 9.0], "300 to 350": [5.6, 0.208, 4.2, 0.26, 14.8], "350 to 400": [6.3, 0.243, 5.1, 0.25, 18.4], "400 to 450": [6.4, 0.24, 4.8, 0.26, 12.4], "450 to 500": [6.4, 0.241, 4.5, 0.25, 12.5], "500 to 550": [6.8, 0.232, 4.1, 0.25, 8.7], "550 to 600": [5.6, 0.222, 3.0, 0.23, 4.4], "600 to 650": [4.8, 0.198, 2.1, 0.19, 3.6], "650 to 700": [3.2, 0.157, 1.0, 0.14, 2.2], "700 to 750": [1.9, 0.076, 0.3, 0.1, 0.9], "750 to 800": [0.9, 0.029, 0.0, 0.05, 0.7], "800 to 850": [0.1, 0.009, 0.0, 0.04, 0.1]}}, "dielectric_response": {"method": "Perturbation theory in r²SCAN+rVV10 by our DFT code, on a shifted 2×2×2 mesh, with the ions' part from the harmonic modes at Γ. One soft mode can dominate that part in a cell, so these are medians over every cell.", "known_error": "These weren't themselves checked against measurements. In 356 oxide cells both constants were a median 2% above those of a method in VASP, whose static constant erred by about 25% against measured oxides. That one was 1.6 to 1.8 times too high for five of nine films with much La or Zr, and only 0.4 to 0.6 of the four highest measured constants, those of Nb₂O₅, SrTa₂O₆, LaLuO₃ and a bismuth borate.", "electronic_dielectric_constant": 4.16, "static_dielectric_constant": 16.3, "mean_born_charges_e": {"Hf": 4.8, "O": -2.24, "Zn": 2.13}}, "run_times": ["r²SCAN+rVV10 relaxation, perturbation theory with a field and Allen–Feldman sums in our DFT code, 6 runs (99 atoms): 653 to 721 s each on 16 vCPUs (AMD EPYC)."]}